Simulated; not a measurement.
{"material": "amorphous Sn₂₉In₂₈Zn₂₅Ga₁₈ oxide", "nominal_atomic_percent": {"Ga": 7.14, "In": 11.11, "O": 60.32, "Sn": 11.51, "Zn": 9.92}, "how_its_cells_were_made": "The learned potential PET-MAD-S 1.6 cooled 6 melts of about 99 atoms (starting temperature 3500 to 4100 K) at 78 to 90 K/ps, with its pressure corrected to DFT's, to 45% of their starting temperature, and then to 300 K in a few ps. VASP, in r²SCAN+rVV10 without spin, then relaxed each glass's atoms and volume at 0 K. Springs kept the hot anions from pairing. So fast a quench leaves more disorder than a real glass has, and the composition may really crystallise or unmix.", "cell": "Number 2 of 6. One cell's values scatter about the glass's.", "atoms_in_the_cell": {"Ga": 7, "In": 11, "O": 59, "Sn": 11, "Zn": 10}, "structure": {"method": "A learned potential's quench, last relaxed in r²SCAN+rVV10 by our DFT code.", "cubic_cell_side_angstrom": 10.733, "positions_angstrom": {"Ga": [[7.11, 9.84, 8.36], [0.48, 0.08, 0.51], [8.98, 1.2, 2.7], [4.4, 7.75, 4.29], [2.23, 1.44, 5.71], [3.8, 1.74, 0.68], [7.72, 3.69, 2.87]], "In": [[4.73, 9.4, 10.67], [5.0, 4.44, 9.27], [6.29, 10.01, 2.58], [7.6, 6.45, 9.62], [2.35, 10.04, 8.53], [1.76, 8.67, 5.5], [1.71, 4.91, 0.55], [4.65, 10.66, 5.44], [9.66, 2.97, 10.65], [4.84, 1.49, 8.3], [4.28, 3.45, 3.89]], "O": [[10.63, 7.95, 4.86], [6.04, 3.09, 7.88], [2.02, 10.1, 1.3], [0.21, 1.33, 9.86], [1.49, 6.36, 6.25], [3.3, 3.37, 8.18], [4.58, 9.5, 3.61], [6.18, 4.19, 3.68], [8.62, 9.89, 7.1], [10.35, 9.2, 1.58], [8.33, 6.35, 5.27], [3.84, 8.63, 6.02], [6.01, 0.06, 9.52], [9.72, 4.45, 6.91], [2.23, 10.57, 4.69], [5.16, 2.57, 10.49], [3.98, 1.97, 5.26], [3.42, 7.87, 0.75], [0.04, 4.92, 4.5], [1.0, 2.2, 6.94], [4.12, 6.05, 8.06], [0.86, 9.57, 7.19], [9.79, 7.15, 7.87], [9.07, 7.05, 0.26], [7.09, 5.38, 7.87], [1.07, 2.37, 4.4], [6.62, 8.03, 8.23], [10.67, 1.27, 1.87], [8.91, 4.69, 9.61], [3.4, 4.94, 5.05], [0.73, 4.12, 9.46], [9.27, 0.09, 4.24], [6.11, 5.59, 10.65], [8.23, 2.1, 9.38], [6.42, 8.58, 0.81], [2.61, 7.56, 3.84], [2.46, 4.39, 2.67], [4.78, 0.22, 1.3], [8.03, 2.52, 1.47], [7.92, 8.33, 2.97], [3.08, 0.93, 9.67], [5.98, 7.37, 5.22], [3.25, 1.85, 2.59], [6.52, 0.56, 4.27], [9.0, 2.75, 3.87], [8.01, 0.01, 1.55], [0.72, 9.4, 9.87], [3.78, 8.67, 8.96], [10.69, 4.0, 1.48], [3.35, 0.49, 7.13], [8.65, 2.17, 6.48], [8.21, 5.43, 2.52], [3.59, 5.26, 10.7], [2.16, 2.72, 0.47], [5.23, 6.75, 2.88], [1.2, 6.75, 10.16], [6.25, 0.11, 6.89], [0.88, 6.55, 2.12], [8.59, 9.48, 9.65]], "Sn": [[1.7, 2.46, 8.98], [1.83, 5.75, 4.05], [10.27, 3.08, 5.51], [10.18, 6.3, 5.98], [1.34, 2.66, 2.42], [8.01, 3.58, 7.99], [7.91, 0.48, 5.7], [7.05, 6.55, 3.68], [10.05, 9.1, 8.34], [8.43, 8.83, 0.88], [1.41, 8.15, 0.96]], "Zn": [[2.99, 4.97, 6.92], [7.11, 6.84, 6.68], [9.84, 5.87, 1.72], [3.11, 6.85, 9.55], [4.8, 6.34, 1.1], [9.64, 9.0, 3.68], [10.51, 5.76, 9.08], [3.06, 10.57, 2.87], [4.77, 7.77, 7.46], [6.87, 1.59, 10.72]]}}, "density": {"method": "The volume that VASP's r²SCAN+rVV10 gave after the learned potential's quench.", "known_error": "It was 4% from the measured density (root mean square) in 45 oxide glasses and dense films.", "g_per_cm3": 6.25}, "thermal_conductivity": {"method": "Calculated by the harmonic theory of Allen and Feldman, in r²SCAN+rVV10 without spin, by our plane-wave PAW DFT code. That relaxed the cell's atoms again at its volume, to 0.003 eV/Å, and found its force constants by perturbation theory, at 500 eV and Γ. They were interpolated to 4×4×4 wavevectors, with the long-ranged forces of the Born charges. A mode's diffusivity sums its couplings to the others by the heat flux, and we gave that sum's delta function a Gaussian's standard deviation of 1 meV, which is four spacings of the lower half of the modes. The modes have Bose–Einstein statistics, and the structure is frozen at every temperature. Anharmonicity, the long free paths of sound waves, any electrons' heat and a film's interfaces are left out.", "known_error": "It usually reads low, and it failed its check on films. For about 55 bulk oxide glasses at room temperature, it gave a median 0.8 of the measured value, and 0.65 to 1.1 for eight in ten. About a quarter of those were measured as diffusivities, which we multiplied by our own heat capacities. For 19 oxide and nitride films the median was 0.8 too, but that range was 0.5 to 1.6, and it predicted the changes between one laboratory's films no better than assuming none. In–Zn and In–Ga–Zn oxides read 0.45 to 0.75, and no oxide of Hf or Zr could be checked. Other temperatures are nearly unchecked, and the cold values can be much lower still, as Si₃N₄'s was at 100 K.", "cautions": ["Some of these results are doubtful; see the notes after them."], "at_300_k_w_per_m_k": 0.817, "along_x_y_and_z_at_300_k_w_per_m_k": [0.87, 0.814, 0.768], "by_temperature_w_per_m_k": {"100 K": 0.449, "150 K": 0.596, "200 K": 0.698, "250 K": 0.768, "300 K": 0.817, "400 K": 0.876, "500 K": 0.908, "600 K": 0.927}, "notes_on_the_results": {"cautions": ["In this cell, the Bragg reflections are near or over our limit for a glass, so there may be some crystalline order."]}}, "dielectric_response": {"method": "Perturbation theory in r²SCAN+rVV10 by our DFT code, on a shifted 2×2×2 mesh, with the ions' part from the harmonic modes at Γ. One soft mode can dominate that part in a cell.", "known_error": "These weren't themselves checked against measurements. In 356 oxide cells both constants were a median 2% above those of a method in VASP, whose static constant erred by about 25% against measured oxides. That one was 1.6 to 1.8 times too high for five of nine films with much La or Zr, and only 0.4 to 0.6 of the four highest measured constants, those of Nb₂O₅, SrTa₂O₆, LaLuO₃ and a bismuth borate.", "electronic_dielectric_constant": 4.19, "static_dielectric_constant": 13.2, "mean_born_charges_e": {"Ga": 3.01, "In": 3.25, "O": -2.08, "Sn": 4.03, "Zn": 2.17}}, "run_times": ["r²SCAN+rVV10 relaxation, perturbation theory with a field and Allen–Feldman sums in our DFT code (98 atoms): 719 s on 16 vCPUs (AMD EPYC)."]}